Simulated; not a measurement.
{"formula": "AgInGaSn", "space_group": "Pmm2", "property": "plasma frequency and Fermi velocity", "method": {"name": "r²SCAN", "program": "The DFT code and BoltzTraP2 26.3.1", "known_error": "In our tests on 28 metals, its plasma frequencies missed the measured ones by 13% in the median and were mostly too high, most of all in the magnets Fe and FeSn, at 1.7 and 2.6 times the measured."}, "notes": ["BoltzTraP2 interpolated the bands from 3152 irreducible k-points. The sums over the Fermi surface are at 300 K, without spin–orbit coupling. The plasma frequency is Drude's, unscreened. All electrons are taken to have one mean free path λ, which isn't calculated. Correlations that make electrons heavier are left out.", "The remaining notes are on the crystal's structure and ground state.", "r²SCAN puts grey tin, the reference for Sn, about 0.1 eV per atom too far below white tin, the metal (against the real difference in Mehl et al., arXiv:2010.07168). So a metal's formation energy can be about 0.1 eV too high for each Sn atom, as our fit to measured intermetallics also finds, with a wide scatter. That changes its energy above the hull only where elemental Sn is a competing phase."], "structure": {"cell": {"a": 3.035, "b": 3.306, "c": 8.766}, "sites": [["Ag", "1a", 0, 0, 0], ["In", "1d", 0.5, 0.5, 0.2306], ["Ga", "1d", 0.5, 0.5, 0.8115], ["Sn", "1c", 0.5, 0, 0.5378]], "relaxed_in": "r²SCAN", "starting_structure": "a calculated one from the Alexandria database"}, "values": {"plasma_frequency_eV": 7.8, "rms_fermi_velocity_1e5_m_per_s": 12.1, "resistivity_times_mean_free_path_1e-16_ohm_m2": 10.3, "lowest_plasma_frequency_eV": 7.45, "highest_plasma_frequency_eV": 8.37, "resistivity_times_mean_free_path_along_best_axis_1e-16_ohm_m2": 9.47, "resistivity_times_mean_free_path_along_worst_axis_1e-16_ohm_m2": 11.0}, "ground_state": {"method": "r²SCAN", "program": "dft", "energy_above_hull_meV_per_atom": 95, "magnetic_order": "none"}, "notes_on_the_results": {"notes": ["The plasma frequency is 8.37 eV along b, 7.56 along c and 7.45 along a, with a root mean square of 7.80. On their own k-mesh, these sums have 0.35 states per eV and atom at the Fermi level.", "The resistivity times λ is 9.47 × 10⁻¹⁶ Ω m² along b, 10.7 along c and 11.0 along a, with a harmonic mean of 10.3.", "The remaining notes are on the crystal's structure and ground state.", "The crystal's relaxation began in space group P1 with 4 atoms in the primitive cell, and ended within 0.03 Å of the higher symmetry of space group Pmm2."]}, "run_times": {"this_property": ["r²SCAN single point with band energies, 4 runs (4 atoms, 504 k-points): from 11 s (bands at 422 k-points) to 22 s (bands at 1,576 k-points) on 16 vCPUs (AMD EPYC), summing to 70 s.", "r²SCAN single point with band energies, 2 runs (4 atoms, 504 k-points, bands at 320 k-points): 32 to 34 s each on 4 vCPUs (AMD EPYC).", "BoltzTraP2, band interpolation and Boltzmann transport, 3 runs (4 atoms, 4 bands): from 10 s (422 irreducible k-points) to 64 s (3,152 irreducible k-points) on 4 vCPUs (AMD EPYC), summing to 85 s.", "Together these used 29 vCPU-minutes."]}}